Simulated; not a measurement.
{"formula": "La2Au4Zn3Al", "space_group": "P-4m2", "property": "plasma frequency and Fermi velocity", "method": {"name": "r²SCAN", "program": "The DFT code and BoltzTraP2 26.3.1", "known_error": "In our tests on 28 metals, its plasma frequencies missed the measured ones by 13% in the median and were mostly too high, most of all in the magnets Fe and FeSn, at 1.7 and 2.6 times the measured."}, "notes": ["BoltzTraP2 interpolated the bands from 654 irreducible k-points. The sums over the Fermi surface are at 300 K, without spin–orbit coupling. The plasma frequency is Drude's, unscreened. All electrons are taken to have one mean free path λ, which isn't calculated. Correlations that make electrons heavier are left out."], "values": {"plasma_frequency_eV": 4.15, "rms_fermi_velocity_1e5_m_per_s": 4.58, "resistivity_times_mean_free_path_1e-16_ohm_m2": 14.0, "lowest_plasma_frequency_eV": 3.2, "highest_plasma_frequency_eV": 4.56, "resistivity_times_mean_free_path_along_best_axis_1e-16_ohm_m2": 11.3, "resistivity_times_mean_free_path_along_worst_axis_1e-16_ohm_m2": 27.4}, "structure": {"cell": {"a": 4.489, "c": 10.282}, "sites": [["La", "2g", 0, 0.5, 0.2489], ["Au", "1a", 0, 0, 0], ["Au", "1b", 0.5, 0.5, 0], ["Au", "2g", 0, 0.5, 0.6269], ["Zn", "1c", 0.5, 0.5, 0.5], ["Zn", "2g", 0, 0.5, 0.8724], ["Al", "1d", 0, 0, 0.5]], "relaxed_in": "r²SCAN", "starting_structure": "a calculated one from the Alexandria database"}, "ground_state": {"method": "r²SCAN", "program": "dft", "energy_above_hull_meV_per_atom": 14, "magnetic_order": "none"}, "notes_on_the_results": {"notes": ["The plasma frequency is 4.56 eV in the ab plane and 3.20 along c, with a root mean square of 4.15. On their own k-mesh, these sums have 0.65 states per eV and atom at the Fermi level.", "The resistivity times λ is 11.3 × 10⁻¹⁶ Ω m² in the ab plane and 27.4 along c, with a harmonic mean of 14.0."]}, "run_times": {"this_property": ["r²SCAN single point with band energies (10 atoms, 216 k-points, bands at 50 k-points): 29 s on 4 vCPUs (AMD EPYC).", "r²SCAN single point with band energies, 6 runs (10 atoms, 216 k-points): from 13 s (bands at 105 k-points) to 39 s (bands at 654 k-points) on 16 vCPUs (AMD EPYC), summing to 3.0 min.", "BoltzTraP2, band interpolation and Boltzmann transport, 4 runs (10 atoms, 8 bands): from 5 s (105 irreducible k-points) to 8 s (654 irreducible k-points) on 4 vCPUs (AMD EPYC), summing to 26 s.", "Together these used 51 vCPU-minutes."]}}